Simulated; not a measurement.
{"formula": "CuGePS", "space_group": "R3m", "property": "Seebeck coefficient against doping and temperature", "of": {"carriers": "holes"}, "method": {"name": "Boltzmann equation at a constant relaxation time, on HSE06's bands with spin–orbit coupling, as our own script fitted them to its levels and r²SCAN's", "program": "The DFT code and BoltzTraP2 26.3.1", "known_error": "In our tests on five undoped semimetals at 300 K, it had the wrong sign in two, and missed the measured coefficients by 8 to 79 μV/K, while it gave another, Fe₂VAl, a false gap of about 1 eV. In later tests with the DFT code on ScAs and WSi₂, whose bands overlap by over 1 eV, it had the right signs, and missed their small coefficients by up to 7 μV/K. In our tests on 16 doped crystals with gaps under 1 eV in r²SCAN, it missed 66 measured coefficients by 20 μV/K in the median, and nine in ten by under 70."}, "notes": ["BoltzTraP2 interpolated the bands from 450 k-points that symmetry leaves distinct, and misses further points near the edges by about 1 meV.", "The undoped values hang on the gap, and the coefficient above all on the assumption that electrons and holes have the same relaxation time. At 300 K they hold only for a perfect crystal, since a real one's defects can outnumber so few carriers. At 300 K the coefficient can be tens of μV/K off, since the sums count no state over 18 kT from the Fermi level.", "Each mass is that of one parabolic band with as many holes and the same conductivity or Seebeck coefficient. Those are of the holes alone, and count the undoped crystal's own among them.", "The values without an axis are for grains of all orientations side by side.", "While one sign of carrier conducts, the coefficient depends on how the relaxation time changes with energy, and not on its length. The second set of values has scattering in proportion to the density of states, which in doped crystals missed measurements by more, nearly always falling short, and sometimes had the wrong sign.", "The highest power factor is sought among the dopings of 10¹⁷ to 10²¹ per cm³ that give the coefficient the carriers' own sign, and leave the Fermi level within 0.5 eV of the gap.", "Doping only moves the Fermi level in the static crystal's bands, which is crude at 10²¹ per cm³. Phonon drag and polarons are left out, and whether the crystal can be so doped or so heated isn't calculated.", "The remaining notes are on the crystal's structure and ground state.", "r²SCAN puts Cu's and Ag's filled d levels too high, so such a compound's gap is typically 0.6 to 1.1 eV too narrow, and can close."], "caution": "Some of these results are doubtful; see the notes after them.", "values": {"net_doping_per_cm3": [1e+18, 1e+19, 1e+20, 1e+21], "seebeck_coefficient_microvolt_per_K": {"300 K": [505, 310, 133, 36], "600 K": [540, 398, 209, 70], "900 K": [-75, 358, 259, 102]}, "seebeck_coefficient_with_scattering_by_density_of_states_microvolt_per_K": {"300 K": [440, 250, 93, 14], "600 K": [462, 342, 158, 29], "900 K": [-156, 274, 202, 49]}, "seebeck_coefficient_by_axis_microvolt_per_K": {"a": {"300 K": [506, 310, 132, 35], "600 K": [543, 398, 208, 70], "900 K": [-69, 360, 259, 101]}, "c": {"300 K": [504, 309, 135, 37], "600 K": [527, 401, 212, 70], "900 K": [-104, 349, 263, 104]}}, "conductivity_over_relaxation_time_1e18_per_ohm_m_s": {"300 K": [0.056, 0.56, 5.4, 41], "600 K": [0.055, 0.52, 5.0, 40], "900 K": [0.3, 0.54, 4.6, 39]}, "conductivity_over_relaxation_time_by_axis_1e18_per_ohm_m_s": {"a": {"300 K": [0.072, 0.71, 6.9, 52], "600 K": [0.069, 0.66, 6.4, 51], "900 K": [0.37, 0.68, 5.9, 49]}, "c": {"300 K": [0.026, 0.25, 2.4, 20], "600 K": [0.025, 0.24, 2.3, 19], "900 K": [0.15, 0.25, 2.2, 18]}}, "undoped_seebeck_coefficient_microvolt_per_K": {"300 K": -361, "600 K": -219, "900 K": -177}, "undoped_seebeck_coefficient_with_scattering_by_density_of_states_microvolt_per_K": {"300 K": -560, "600 K": -319, "900 K": -233}, "undoped_seebeck_coefficient_by_axis_microvolt_per_K": {"a": {"300 K": -314, "600 K": -202, "900 K": -173}, "c": {"300 K": -558, "600 K": -295, "900 K": -200}}, "undoped_conductivity_over_relaxation_time_1e18_per_ohm_m_s": {"300 K": 1.5e-05, "600 K": 0.022, "900 K": 0.31}, "undoped_conductivity_over_relaxation_time_by_axis_1e18_per_ohm_m_s": {"a": {"300 K": 1.8e-05, "600 K": 0.026, "900 K": 0.39}, "c": {"300 K": 8.7e-06, "600 K": 0.012, "900 K": 0.16}}, "undoped_carriers_of_each_sign_per_cm3": {"300 K": 95000000000000.0, "600 K": 1.4e+17, "900 K": 2.2e+18}, "fermi_level_below_the_valence_band_top_eV": {"300 K": [-0.08, -0.02, 0.07, 0.29], "600 K": [-0.22, -0.1, 0.03, 0.28], "900 K": [-0.31, -0.21, -0.02, 0.26]}, "conductivity_mass_in_electron_masses": {"300 K": [0.5, 0.5, 0.52, 0.68], "600 K": [0.54, 0.55, 0.56, 0.7], "900 K": [0.59, 0.6, 0.61, 0.73]}, "seebeck_mass_in_electron_masses": {"300 K": [1.1, 1.1, 1.1, 1.2], "600 K": [1.1, 1.1, 1.1, 1.2], "900 K": [1.1, 1.1, 1.1, 1.2]}, "highest_power_factor_over_relaxation_time_1e10_W_per_m_K2_s": {"300 K": 9.5, "600 K": 24, "900 K": 42}, "doping_at_that_power_factor_per_cm3": {"300 K": 9e+19, "600 K": 3e+20, "900 K": 5e+20}, "seebeck_coefficient_at_that_power_factor_microvolt_per_K": {"300 K": 138, "600 K": 142, "900 K": 141}, "gap_of_these_bands_eV": 0.63}, "structure": {"cell": {"a": 3.747, "c": 18.463}, "sites": [["Cu", "3a", 0, 0, 0], ["Ge", "3a", 0, 0, 0.4928], ["P", "3a", 0, 0, 0.8798], ["S", "3a", 0, 0, 0.3731]], "relaxed_in": "r²SCAN", "starting_structure": "a calculated one, made by putting other elements into a structure from the Materials Project or the Crystallography Open Database and relaxing it with the learned potential PET-OMat"}, "ground_state": {"method": "r²SCAN", "program": "dft", "energy_above_hull_meV_per_atom": 0, "magnetic_order": "none"}, "notes_on_the_results": {"notes": ["The bands are r²SCAN's, corrected by a fit to HSE06's own levels at 64 k-points. Near the edges the fit misses a point that is left out of it by about 4 meV, on average.", "The bands have a gap of 0.63 eV, against a gap of 0.03 eV in r²SCAN with spin–orbit coupling.", "Within 0.3 eV of their top, the valence bands have maxima at Γ (one valley, shared by 2 bands).", "If the real crystal has a gap, even HSE06 may leave it too narrow or closed, since the structure was relaxed without one, which can move the bonds that set it.", "The undoped crystal's own electrons and holes change the coefficient by 10 μV/K or more up to 10¹⁸ per cm³ at 600 K and up to 10¹⁹ at 900 K, and the second set's often at heavier doping and lower temperature too. Those values, of which some even have their sign reversed, hang on the gap, and on giving electrons and holes the same relaxation time."]}, "run_times": {"this_property": ["r²SCAN+SOC single point with band energies, 7 runs (4 atoms, 864 k-points): from 10 s (bands at 16 k-points) to 19 s (bands at 172 k-points) on 16 vCPUs (AMD EPYC), summing to 92 s.", "Gaussian-process model of a hybrid's correction to the bands, 3 runs: 1 to 2 s each on 4 vCPUs (Intel Xeon), summing to 5 s.", "HSE06+SOC single point with band energies, 2 runs (4 atoms, 108 k-points, light settings): 45 s (bands at 28 k-points) and 58 s (bands at 20 k-points) on 16 vCPUs (AMD EPYC).", "BoltzTraP2, band interpolation and Boltzmann transport (4 atoms, 10 bands, 450 irreducible k-points): 28 s on 4 vCPUs (Intel Xeon).", "BoltzTraP2, band interpolation and search for valleys (4 atoms, 10 bands, 450 irreducible k-points): 28 s on 4 vCPUs (Intel Xeon).", "Together these used 56 vCPU-minutes."]}}